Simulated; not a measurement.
{"formula": "Cu2SnS3", "space_group": "Cc", "property": "electron–phonon coupling and superconductivity", "method": {"name": "An attempt at harmonic phonons and their coupling to the electrons by linear response in r²SCAN, without spin–orbit coupling", "program": "dft", "known_error": "In our tests, several metals that have been made had an imaginary phonon in PBEsol, and of the 48 that didn't, three had one in r²SCAN."}, "notes": ["The remaining notes are on the crystal's structure and ground state.", "r²SCAN puts Cu's and Ag's filled d levels too high, so such a compound's gap is typically 0.6 to 1.1 eV too narrow, and can close."], "values": {"electron_phonon_coupling_lambda": null, "superconducting_temperature_K": null}, "structure": {"cell": {"a": 6.642, "b": 11.502, "c": 6.665, "beta": 109.64}, "sites": [["Cu", "4a", 0, 0.0819, 0], ["Cu", "4a", 0.0098, 0.2477, 0.4995], ["Sn", "4a", 0.0211, 0.4072, 0.0168], ["S", "4a", 0.371, 0.0904, 0.1171], ["S", "4a", 0.3756, 0.2606, 0.6352], ["S", "4a", 0.4062, 0.4155, 0.1353]], "relaxed_in": "r²SCAN", "starting_structure": "a measured one from the Crystallography Open Database"}, "ground_state": {"method": "r²SCAN", "program": "dft", "energy_above_hull_meV_per_atom": 19, "magnetic_order": "none"}, "notes_on_the_results": {"notes": ["No value is given. Its phonons are real at the calculated wavevectors but come out imaginary between them, as they do in a crystal that is nearly unstable, or on a mesh that is too coarse. One such is 0.1i meV, at q = (0, 0, 0.06) in the reciprocal axes of the cell that is given, which may be a real instability or the interpolation's fault. There were 2 runs, in which the phonons' mesh, the k-points and the Fermi surface's mesh stood for supercells of the following widths. At 12, 35 and 92 Å, some phonons came out imaginary between the calculated wavevectors. At 13, 40 and 106 Å, the run couldn't be completed."]}, "run_times": {"this_property": ["r²SCAN single point, 2 runs (12 atoms): 14 s (36 k-points) and 26 s (192 k-points) on 4 vCPUs.", "r²SCAN single point (12 atoms, 448 k-points): 18 s on 16 vCPUs (AMD EPYC).", "r²SCAN relaxation (12 atoms, 84 k-points, 2 steps): 8 s on 16 vCPUs (AMD EPYC).", "r²SCAN DFPT electron–phonon coupling with its ground state, Boltzmann resistivity and Eliashberg equations, stopped early after an imaginary phonon (12 atoms, 162 k-points, 6-point q-mesh): 2.6 h on 60 vCPUs (Intel Xeon).", "r²SCAN DFPT electron–phonon coupling with its ground state, Boltzmann resistivity and Eliashberg equations, unfinished (12 atoms, 216 k-points, 8-point q-mesh): 20 h on 60 vCPUs (Intel Xeon).", "Together these used 1358 vCPU-hours."]}}